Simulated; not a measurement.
{"formula": "La2CuAu3Zn4", "space_group": "P-4m2", "property": "optical response and colour of a metal", "method": {"name": "r²SCAN", "program": "dft", "known_error": "In our tests on 21 metals, its reflectance near 633 nm missed the measured one by 4 percentage points in the median, but by 19 to 28 in copper, TiN and AuAl₂, and in an earlier test by 38 in VN."}, "notes": ["The spectrum is that of independent particles, without local fields or spin–orbit coupling. The free electrons' damping isn't calculated, but taken as 0.1 eV. The transitions between bands are smeared by 0.1 eV, and their lifetimes, which would smooth peaks and dips, are left out.", "A reflectance is a flat surface's at normal incidence, and the colour is that of its mirror reflection in daylight. They and ε are means over polarisations. The film is free-standing and has that mean ε, and the sunlight is AM1.5G. The sphere is far smaller than the wavelength, and a value for a range is a mean over photon energy.", "r²SCAN puts the filled d bands of Au too high, so any transitions from them begin too low, in a true metal by some tenths of an eV. r²SCAN misplaces the f levels of La, so the transitions from or to them are unreliable.", "The lowest plasmon is taken as the first energy at which ε₁ rises through zero with an ε₂ under 2, or under 5 if that zero is sharp. The strongest peak of energy loss can lie far higher. Over 8 eV ε₁ often grazes zero, so the plasmon can be many eV wide, and another zero could have counted. Its energy hasn't been tested against measurement."], "structure": {"cell": {"a": 4.398, "c": 10.41}, "sites": [["La", "2g", 0, 0.5, 0.2435], ["Cu", "1a", 0, 0, 0], ["Au", "1b", 0.5, 0.5, 0], ["Au", "2g", 0, 0.5, 0.6358], ["Zn", "1c", 0.5, 0.5, 0.5], ["Zn", "1d", 0, 0, 0.5], ["Zn", "2g", 0, 0.5, 0.8809]], "relaxed_in": "r²SCAN", "starting_structure": "a calculated one from the Alexandria database"}, "values": {"unscreened_plasma_energy_of_free_electrons_eV": 4.54, "least_unscreened_plasma_energy_over_polarisations_eV": 3.58, "polarisation_of_plasmon_and_onset": "across c", "lowest_plasmon_eV": 11.45, "interband_onset_eV": null, "reflectance_percent": {"450 nm": 59, "550 nm": 57, "633 nm": 66, "650 nm": 67}, "permittivity_at_633_nm": {"ε1": -9.5, "ε2": 11}, "interband_ε2": {"0.5 eV": 106, "0.75 eV": 62, "1 eV": 38, "1.25 eV": 25, "1.5 eV": 19, "2 eV": 11, "3 eV": 5.8, "5 eV": 7.3}, "plasmonic_quality_−ε1/ε2_at_633_nm": 0.84, "colour_CIELAB": {"L*": 81, "a*": 4, "b*": 1, "C*": 4}, "sunlight_absorbed_by_an_opaque_piece_percent": 30, "daylight_through_a_10_nm_film_percent": 35, "width_of_hyperbolic_range_eV": 0.0, "absorption_of_a_small_sphere_in_water_um2_per_um3": {"400 to 700 nm": 27, "700 to 1350 nm": 4.0}, "mean_interband_ε2_from_800_to_2500_nm": 45}, "ground_state": {"method": "r²SCAN", "program": "dft", "energy_above_hull_meV_per_atom": 44, "magnetic_order": "none"}, "notes_on_the_results": {"notes": ["The free electrons' plasma energy is 4.54 eV (4.9 across c and 3.6 along c). The plasmon is given for light polarised across c, where the crystal conducts best. That polarisation's ε₁ first rises through zero at 3.82 eV, but with an ε₂ of 5.9 that is too damped to count as a plasmon. The lowest zero that is sharp, or has little loss, is the plasmon at 11.45 eV.", "Up to 8 eV, the mean ε₂ of the transitions between bands has a local peak of 7.7 at 4.8 eV. For light polarised across c, the ε₂ of the transitions between bands is already over 1 at 0.3 eV, the lowest energy that is looked at, so no onset is given. A clear window, in which it stays under 1 just above the plasmon, is looked for only where the plasmon lies under 5 eV.", "The absorption of a small sphere of it in water has no strong, clear peak between 0.5 and 5 eV, but rises to 66 μm² per μm³ by 5 eV. The sphere's plasmon needs ε₁ near −3.5 and a small ε₂.", "From 3.82 eV to 4.42 eV, ε₁ is negative for one polarisation and positive for another, and that is the widest of several such stretches. But to count as hyperbolic it has to be larger in size than ε₂ in both, and no such range is 0.05 eV wide. Within that stretch it comes nearest at 4.08 eV, where ε is 0.92 + 6.6i across c and −0.96 + 6.0i along c."]}, "run_times": {"this_property": ["r²SCAN single point with independent-particle optics (10 atoms, 294 k-points, 147-point k-mesh for the optics, 160 bands, k·p interpolation between the k-points): 2.0 min on 4 vCPUs (AMD EPYC)."]}}